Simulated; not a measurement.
{"capacitor": "A film of tetragonal (P4mm) BaTiO₃ (001), 17 cation planes thick, ending in TiO₂, at the polar bulk's lattice, on SrO-ended SrRuO₃(001) and under Al(001)", "model": "It's a periodic stack at 0 K, which starts as one domain with abrupt, coherent interfaces, though the search may move their outermost anions. The two electrodes' slabs touch across the cell's boundary, which shorts the capacitor. The cell's area is 15.7 Å², each plane has 1 of the film's cations, and the electrodes are strained onto it. All but three planes at each face of the film move sideways as one, so in its middle the octahedra can't tilt, nor the film polarise in its plane. Each electrode is centred on the fourfold axis of a simple perovskite's cell, and the stack is held to whatever symmetry it has.", "method": "Plane-wave PAW DFT in VASP 6.6.1 at 520 eV, with 9 irreducible k-points, Gaussian smearing of 0.15 eV and no spin. For each face the learned potential PET-MAD proposed structures, from the registries that keep a simple perovskite's fourfold axis, at one orientation of the electrode. PET-MAD alone chose the two electrodes' registry on each other. The whole stack's atoms and its third cell vector were then relaxed in r²SCAN+rVV10, with PET-MAD proposing the steps. Every other method is a single point on that structure. A barrier is the distance from the Fermi level to the film's band edge, extrapolated to its outermost cations along the straight line of the electrostatic potential at its middle's atoms, whose slope is the field. In a polar (001) fluorite that line is fitted with a tail from each face, which falls to 31% a plane, so its field is the one that the middle would have without the faces' distortions. r²SCAN+rVV10's edges are those of a crystal that repeats the film's middle, on a Γ-centred mesh and without spin–orbit coupling. Each other method's edges are those, moved by its difference from r²SCAN+rVV10 in the bulk. r²SCAN+rVV10, PBEsol, LDA and RPBE, whose gaps are too small, are each self-consistent in the whole stack, as is TASK, whose gap is wider. The values with HSE06's edges keep r²SCAN+rVV10's potential and Fermi level in the stack. The polarisation is the Berry phase of the crystal that repeats the middle, and the displacement field adds the electrons' response to the film's field, by PBEsol's optical permittivity. A layer's offset is null where it lacks a fifth or more of the bulk's anions. A contact is a pair within 1.2 times the sum of its covalent radii, and isn't a bond where anions lie between two metals.", "known_errors": "These ideal interfaces miss our marks against measured ones, which are rough, oxidised and full of defects. Our 52 barriers with HSE06's edges are a mean of 0.6 eV (28%) off, counting three that we couldn't calculate as wholly wrong, and their changes between electrodes 0.47 eV (94%), with 71% of signs right. In GaN the Fermi level always came out too near the valence band, by up to 1.2 eV. In our own tests, HSE06 in the whole stack differed from its edges alone by a mean of 0.15 eV, and by up to 0.7 (25%). An electrode twice as thick moved two stacks' barriers by up to 0.07 eV (3%), and Quantum ESPRESSO matched VASP's PBEsol barriers to a mean of 0.01 eV (under 1%). The barriers' changes on switching also miss our mark. Eight are a mean of 0.7 eV (130%) from measured ones, which is worse than guessing no change. SrRuO₃'s screening length on BaTiO₃ is 2.1 and 3.4 times two measured ones. An electrode twice as thick moved two stacks' changes by 0.05 eV (14 and 10%). Faces of nearly the same energy can have very different barriers, and the search can miss a lower one. Between HfO₂, Hf₀.₅Zr₀.₅O₂ and ZrO₂ on one electrode, beyond the usual shift between those films, 30% of the barriers differed by over 0.25 eV (14% of their mean), and the worst by 2.5 eV, which can reverse the change on switching. So such a difference may come from the face that was found, and not from the film or electrode.", "numerical_checks": {"polarised_upwards": "The relaxation took 14 DFT points, and left a largest force of 0.018 eV/Å. A single point with spin ended with moments of up to 1.39 µB, on Ru, and an energy 0.776 eV a cell lower. A finer k-mesh moves PBEsol's barriers by up to 0.073 eV (4.0% of its gap), and the voltage across the film from -0.337 to -0.352 V (by 4%). Spin moves r²SCAN+rVV10's barriers by up to 0.065 eV (2.9% of its gap), and the voltage across the film from -0.405 to -0.306 V (by 24%).", "polarised_downwards": "The relaxation took 7 DFT points, and left a largest force of 0.014 eV/Å. A single point with spin ended with moments of up to 1.40 µB, on Ru, and an energy 0.775 eV a cell lower. A finer k-mesh moves PBEsol's barriers by up to 0.073 eV (4.0% of its gap), and the voltage across the film from -0.331 to -0.344 V (by 4%). Spin moves r²SCAN+rVV10's barriers by up to 0.068 eV (3.0% of its gap), and the voltage across the film from -0.398 to -0.297 V (by 25%)."}, "doubts": ["Some of these results are doubtful; see the notes after them."], "the_film's_bulk": {"lattice": "stress-free", "atoms_in_its_cell": 5, "that_cell's_r²SCAN+rVV10_edges_A": [3.965, 3.965, 4.061], "angles_deg": [90.0, 90.0, 90.0], "gaps_eV": {"r²SCAN+rVV10": 2.23, "PBEsol": 1.83, "LDA": 1.78, "RPBE": 1.91, "TASK": 2.62, "HSE06": 3.33}, "the_polar_phase's_r²SCAN+rVV10_polarisation_across_the_film_uC_per_cm2": 34.4, "its_PBEsol_optical_permittivity": 5.65}, "the_bottom_electrode": {"crystal": "cubic perovskite SrRuO₃", "face": "SrO-ended SrRuO₃(001)", "r²SCAN+rVV10_bulk_a_b_c_A": [3.919, 3.919, 3.919], "principal_strains_to_fit_the_film_percent": [1.2, 1.2], "atomic_planes": 7, "atoms_in_its_first_plane": {"Sr": 1, "O": 1}}, "the_top_electrode": {"crystal": "fcc Al", "face": "Al(001)", "r²SCAN+rVV10_bulk_a_b_c_A": [3.984, 3.984, 3.984], "principal_strains_to_fit_the_film_percent": [-0.5, -0.5], "atomic_planes": 5, "atoms_in_its_first_plane": {"Al": 2}}, "polarised_upwards": {"outcome": "Its polarisation reversed.", "between_the_outermost_cation_planes_A": 32.55, "r²SCAN+rVV10_in_the_middle": {"upward_polarisation_of_its_structure_at_no_field_uC_per_cm2": -37.2, "upward_displacement_field_uC_per_cm2": -37.8, "strain_across_the_film_percent": 0.2}, "r²SCAN+rVV10_cation_planes_from_the_bottom": {"height_A": [0.0, 2.06, 4.04, 6.13, 8.1, 10.19, 12.16, 14.26, 16.22, 18.33, 20.3, 22.4, 24.37, 26.47, 28.45, 30.54, 32.55], "cations'_offset_above_their_layer's_anions_A": [-0.11, -0.14, -0.15, -0.14, -0.15, -0.14, -0.15, -0.14, -0.15, -0.14, -0.16, -0.15, -0.17, -0.16, -0.19, -0.19, -0.26], "that_offset_in_the_bulk_A": [0.14, 0.13, 0.14, 0.13, 0.14, 0.13, 0.14, 0.13, 0.14, 0.13, 0.14, 0.13, 0.14, 0.13, 0.14, 0.13, 0.14], "states_at_the_Fermi_level_per_eV_and_cation": [0.073, 0.0014, 0.0058, 0.00011, 0.01, 0.00028, 0.031, 0.00065, 0.068, 0.0012, 0.12, 0.0023, 0.23, 0.0042, 0.45, 0.0084, 0.65], "cations'_mean_Bader_charge_e": [2.27, 1.56, 2.29, 1.56, 2.28, 1.56, 2.28, 1.56, 2.28, 1.56, 2.28, 1.56, 2.27, 1.56, 2.26, 1.56, 2.04]}, "r²SCAN+rVV10_interfaces": {"bottom": {"outermost_cations_to_the_electrode's_first_plane_A": 1.88, "that_plane's_buckling_A": 0.14, "outermost_non-metals'_heights_beyond_those_cations_A": {"O": [-0.11, -0.11]}, "contacts_from_the_film_to_the_electrode": [{"pair": "Ti–O", "per_nm2": 6.4, "shortest_and_mean_A": [1.81, 1.81]}, {"pair": "O–Sr", "per_nm2": 25.4, "shortest_and_mean_A": [2.86, 2.86]}, {"pair": "Ti–Sr", "per_nm2": 25.4, "shortest_and_mean_A": [3.41, 3.41]}, {"pair": "Ba–Sr", "per_nm2": 6.4, "shortest_and_mean_A": [4.01, 4.01]}], "Bader_charge_of_the_electrode's_nearer_half_e_per_nm2": 0.28, "outermost_non-metals'_mean_Bader_charges_e": {"O": -1.32}, "search": "Of 2 structures relaxed on PET-MAD, no other was distinct and low enough to try in DFT."}, "top": {"outermost_cations_to_the_electrode's_first_plane_A": 2.14, "that_plane's_buckling_A": 0.01, "outermost_non-metals'_heights_beyond_those_cations_A": {"O": [0.26, 0.26]}, "contacts_from_the_film_to_the_electrode": [{"pair": "O–Al", "per_nm2": 12.7, "shortest_and_mean_A": [1.88, 1.88]}, {"pair": "Ti–Al", "per_nm2": 25.4, "shortest_and_mean_A": [2.91, 2.91]}], "Bader_charge_of_the_electrode's_nearer_half_e_per_nm2": 6.35, "outermost_non-metals'_mean_Bader_charges_e": {"O": -1.47}, "search": "Of 4 structures relaxed on PET-MAD, no other was distinct and low enough to try in DFT."}}, "r²SCAN+rVV10_structure": {"formula": "Ti9O36Ba8Al10Sr4Ru3", "cell_A": [[3.965, 0.0, 0.0], [0.0, 3.965, 0.0], [0.0, 1.983, 59.049]]}}, "polarised_downwards": {"outcome": "It stays polar, with 109% of the bulk's polarisation across its middle.", "between_the_outermost_cation_planes_A": 32.57, "r²SCAN+rVV10_in_the_middle": {"upward_polarisation_of_its_structure_at_no_field_uC_per_cm2": -37.6, "upward_displacement_field_uC_per_cm2": -38.2, "strain_across_the_film_percent": 0.3}, "r²SCAN+rVV10_cation_planes_from_the_bottom": {"height_A": [0.0, 2.06, 4.04, 6.14, 8.11, 10.21, 12.18, 14.29, 16.25, 18.36, 20.32, 22.43, 24.4, 26.5, 28.48, 30.57, 32.57], "cations'_offset_above_their_layer's_anions_A": [-0.11, -0.15, -0.15, -0.14, -0.15, -0.14, -0.15, -0.14, -0.15, -0.14, -0.16, -0.15, -0.17, -0.16, -0.19, -0.18, -0.26], "that_offset_in_the_bulk_A": [-0.14, -0.13, -0.14, -0.13, -0.14, -0.13, -0.14, -0.13, -0.14, -0.13, -0.14, -0.13, -0.14, -0.13, -0.14, -0.13, -0.14], "states_at_the_Fermi_level_per_eV_and_cation": [0.076, 0.0014, 0.0068, 0.00012, 0.011, 0.00021, 0.021, 0.00047, 0.049, 0.001, 0.11, 0.0021, 0.22, 0.0042, 0.45, 0.0084, 0.66], "cations'_mean_Bader_charge_e": [2.27, 1.56, 2.28, 1.56, 2.28, 1.56, 2.28, 1.56, 2.28, 1.56, 2.28, 1.56, 2.27, 1.56, 2.26, 1.56, 2.04]}, "r²SCAN+rVV10_interfaces": {"bottom": {"outermost_cations_to_the_electrode's_first_plane_A": 1.87, "that_plane's_buckling_A": 0.14, "outermost_non-metals'_heights_beyond_those_cations_A": {"O": [-0.11, -0.11]}, "contacts_from_the_film_to_the_electrode": [{"pair": "Ti–O", "per_nm2": 6.4, "shortest_and_mean_A": [1.8, 1.8]}, {"pair": "O–Sr", "per_nm2": 25.4, "shortest_and_mean_A": [2.86, 2.86]}, {"pair": "Ti–Sr", "per_nm2": 25.4, "shortest_and_mean_A": [3.41, 3.41]}, {"pair": "Ba–Sr", "per_nm2": 6.4, "shortest_and_mean_A": [4.01, 4.01]}], "Bader_charge_of_the_electrode's_nearer_half_e_per_nm2": 0.25, "outermost_non-metals'_mean_Bader_charges_e": {"O": -1.32}, "search": "Of 2 structures relaxed on PET-MAD, no other was distinct and low enough to try in DFT."}, "top": {"outermost_cations_to_the_electrode's_first_plane_A": 2.13, "that_plane's_buckling_A": 0.01, "outermost_non-metals'_heights_beyond_those_cations_A": {"O": [0.25, 0.26]}, "contacts_from_the_film_to_the_electrode": [{"pair": "O–Al", "per_nm2": 12.7, "shortest_and_mean_A": [1.88, 1.88]}, {"pair": "Ti–Al", "per_nm2": 25.4, "shortest_and_mean_A": [2.91, 2.91]}], "Bader_charge_of_the_electrode's_nearer_half_e_per_nm2": 6.35, "outermost_non-metals'_mean_Bader_charges_e": {"O": -1.47}, "search": "Of 4 structures relaxed on PET-MAD, no other was distinct and low enough to try in DFT."}}, "r²SCAN+rVV10_structure": {"formula": "Ti9O36Ba8Sr4Ru3Al10", "cell_A": [[3.965, 0.0, 0.0], [0.0, 3.965, 0.0], [0.0, 1.983, 59.055]]}}, "notes_on_the_results": {"doubts": ["With the film polarised upwards, it didn't keep its starting state throughout. Its polarisation reversed.", "With the film polarised upwards, the top electrode's plane 5, counted from the film, rearranged, with atoms 0.5 Å (rms) from its crystal's sites.", "With the film polarised upwards, in r²SCAN+rVV10 a band edge at a face is past the Fermi level, so carriers have spilled into the film and fill its middle. ", "With the film polarised downwards, the top electrode's plane 5, counted from the film, rearranged, with atoms 0.4 Å (rms) from its crystal's sites.", "With the film polarised downwards, spin moves r²SCAN+rVV10's barriers by up to 0.068 eV (3.0% of its gap), and the voltage across the film from -0.398 to -0.297 V (by 25%).", "With the film polarised downwards, in r²SCAN+rVV10 a band edge at a face is past the Fermi level, so carriers have spilled into the film and fill its middle. "]}, "run_times": ["r²SCAN+rVV10 relaxation of the film's bulk crystal in VASP (5 atoms): 494 s on 32 vCPUs (AMD EPYC).", "r²SCAN+rVV10, PBEsol, LDA, RPBE, TASK band edges of the film's bulk crystal in VASP (5 atoms): 51 s on 32 vCPUs (AMD EPYC).", "HSE06 band edges of the film's bulk crystal in VASP (5 atoms): 881 s on 32 vCPUs (AMD EPYC).", "r²SCAN+rVV10 Berry phases and PBEsol optical permittivity of the film's bulk crystal in VASP (5 atoms): 1,003 s on 32 vCPUs (AMD EPYC).", "r²SCAN+rVV10 relaxation of an electrode's bulk crystal in VASP, 2 runs (4 to 5 atoms): 194 to 482 s each on 16 vCPUs (AMD EPYC).", "search for an interface's structure with the learned potential PET-MAD, 4 runs (28 to 35 atoms): 27 to 37 s each on 8 vCPUs (AMD EPYC).", "search for the contact between two electrodes with the learned potential PET-MAD (27 atoms): 129 s on 32 vCPUs (AMD EPYC).", "first relaxation of a capacitor with the learned potential PET-MAD, 2 runs (70 atoms): 13 to 15 s each on 8 vCPUs (AMD EPYC).", "r²SCAN+rVV10 relaxation of a capacitor in VASP, with steps from PET-MAD, 5 runs (70 atoms): 1,283 to 4,096 s each on 32 vCPUs (AMD EPYC, Intel Xeon).", "r²SCAN+rVV10 single point of a capacitor in VASP, with Bader charges by critic2, 4 runs (70 atoms): 690 to 999 s each on 32 vCPUs (AMD EPYC, Intel Xeon).", "PBEsol, LDA, RPBE single points of a capacitor in VASP, 2 runs (70 atoms): 837 to 846 s each on 32 vCPUs (AMD EPYC, Intel Xeon).", "PBEsol single point of a capacitor in VASP, 2 runs (70 atoms): 512 to 632 s each on 32 vCPUs (AMD EPYC, Intel Xeon).", "r²SCAN+rVV10 single point of a capacitor with spin in VASP, 2 runs (70 atoms): 2,009 to 3,054 s each on 32 vCPUs (AMD EPYC).", "TASK single point of a capacitor in VASP, 2 runs (70 atoms): 588 to 816 s each on 32 vCPUs (AMD EPYC).", "r²SCAN+rVV10 band edges and Berry phase of a crystal that repeats the film's middle in VASP, 2 runs (5 atoms): 99 to 139 s each on 32 vCPUs (AMD EPYC)."]}